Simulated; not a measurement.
{"material": "ZrSe₂ on PtTe₂", "family": "stacked monolayers of transition-metal dichalcogenides", "design": {"first": "PtTe2", "second": "ZrSe2"}, "what": "The band offsets of one monolayer on another. The barrier for an electron is the second sheet's conduction edge less the first's, and for a hole the first's valence edge less the second's. Where a sheet's two faces are of different elements, the one named last faces the other sheet. A polar sheet's free structure may be given either way up. No sheet's stability was tested. Structures are Cartesian, in Å.", "method": "Each free sheet is relaxed in r²SCAN+rVV10 within its structure type, after a rough relaxation in PBEsol. Its band edges against the vacuum are HSE06's, with r²SCAN's shift by spin–orbit coupling. A slightly strained common cell, relaxed in r²SCAN+rVV10, adds the dipole that joining makes. It stands for a twisted or incommensurate stack, on which the spacing and binding depend. The sheets' mixing of states and screening of each other are left out, as are excitons, and an alloy is one ordered cell. All is in VASP, without spin polarisation.", "check_against_measurements": {"summary": "Five measured barriers for electrons, all between dichalcogenides of Mo, W or Pt, were missed by 0.07 eV on average, and the difference between two that share a sheet by 0.13 eV, against 0.29 for predicting no change. Three are differences of excitons' energies that neglect their binding, so are probably too small (Baranowski 2017, Catanzaro 2023, Zhao 2024), one is converted from a valence offset (Li 2021, with Goryca 2019's gaps), and the only one from tunnelling spectra was missed by 0.26 eV (Zhang 2025). No polar sheet, no sheet of Zr, Hf or Pd, and no gap or binding energy was checked.", "properties": {"barrier for electrons": {"bar": "missed, with only five measured junctions and four independent changes, where it asks for six of each (their error in a change was 0.13 eV, against 0.29 for predicting none)", "least_change_taken_as_resolved": "0.3 eV"}}, "failed": {"barrier for holes": "an error in a change of 1.12 eV, against a bar of 0.35 and 1.07 for predicting no change, mostly through three doubtful measurements among nine"}}, "caution": "Some of these results are doubtful; see the notes after them.", "first": {"name": "PtTe2", "formula": "PtTe2", "structure_type": "octahedra, like CdI₂", "edges_against_the_facing_vacuum_eV": {"r2SCAN": {"valence": -4.886, "conduction": -4.085}, "HSE06": {"valence": -4.987, "conduction": -3.945}, "HSE06_with_spin_orbit_shift": {"valence": -4.587, "conduction": -3.94}}, "edges_in_this_cell's_zone": ["Γ", "0.79 Å⁻¹ from Γ"], "gap_eV": 0.646, "least_direct_gap_eV": 1.376, "vacuum_rise_from_far_to_facing_side_eV": 0.0, "before_relaxing": {"symbols": ["Te", "Pt", "Te"], "cell": [[3.9182, 0.0, 0.0], [-1.9591, 3.393261, 0.0], [0.0, 0.0, 17.092035]], "positions": [[0.0, 2.262174, 7.0], [0.0, 0.0, 8.546017], [1.9591, 1.131087, 10.092035]]}, "relaxed": {"symbols": ["Te", "Pt", "Te"], "cell": [[3.96068, 0.0, 0.0], [-1.98034, 3.43005, 0.0], [0.0, 0.0, 16.809308]], "positions": [[-0.0, 2.2867, 7.0], [-0.0, 0.0, 8.404654], [1.98034, 1.14335, 9.809308]]}}, "second": {"name": "ZrSe2", "formula": "ZrSe2", "structure_type": "octahedra, like CdI₂", "edges_against_the_facing_vacuum_eV": {"r2SCAN": {"valence": -5.984, "conduction": -5.126}, "HSE06": {"valence": -6.212, "conduction": -4.981}, "HSE06_with_spin_orbit_shift": {"valence": -6.053, "conduction": -4.978}}, "edges_in_this_cell's_zone": ["Γ", "M"], "gap_eV": 1.075, "least_direct_gap_eV": 1.757, "vacuum_rise_from_far_to_facing_side_eV": -0.0, "before_relaxing": {"symbols": ["Se", "Zr", "Se"], "cell": [[3.8896, 0.0, 0.0], [-1.9448, 3.368492, 0.0], [0.0, 0.0, 17.069465]], "positions": [[0.0, 2.245662, 7.0], [0.0, 0.0, 8.534733], [1.9448, 1.122831, 10.069465]]}, "relaxed": {"symbols": ["Se", "Zr", "Se"], "cell": [[3.796468, 0.0, 0.0], [-1.898234, 3.287837, 0.0], [0.0, 0.0, 17.132523]], "positions": [[-0.0, 2.191892, 7.0], [-0.0, 0.0, 8.566262], [1.898234, 1.095946, 10.132523]]}}, "alignment": "type III, with the conduction edge of ZrSe₂ 0.09 eV below the valence edge of PtTe₂", "barriers_from_first_into_second_eV": {"electron": -0.739, "hole": 1.168}, "stack": {"principal_strains": [[-0.0012, -0.0012], [0.0012, 0.0012]], "spacing_A": 3.503, "rigid_binding_meV_per_A2": 15.02, "rise_of_second_sheet_by_the_dipole_eV": 0.298, "before_relaxing": {"symbols": ["Te", "Pt", "Te", "Te", "Pt", "Te", "Te", "Pt", "Te", "Te", "Pt", "Te", "Te", "Pt", "Te", "Te", "Pt", "Te", "Te", "Pt", "Te", "Te", "Pt", "Te", "Te", "Pt", "Te", "Te", "Pt", "Te", "Te", "Pt", "Te", "Te", "Pt", "Te", "Se", "Zr", "Se", "Se", "Zr", "Se", "Se", "Zr", "Se", "Se", "Zr", "Se", "Se", "Zr", "Se", "Se", "Zr", "Se", "Se", "Zr", "Se", "Se", "Zr", "Se", "Se", "Zr", "Se", "Se", "Zr", "Se", "Se", "Zr", "Se", "Se", "Zr", "Se", "Se", "Zr", "Se"], "cell": [[13.704289, 0.0, 0.0], [-6.852145, 11.868261, 0.0], [0.0, 0.0, 23.370831]], "positions": [[-1.142025, 9.890217, 7.0], [-3.426073, 9.890217, 8.404654], [-2.284049, 7.912174, 9.809308], [-1.142024, 5.93413, 7.0], [-3.426073, 5.93413, 8.404654], [-2.284048, 3.956087, 9.809308], [2.284048, 7.912174, 7.0], [-0.0, 7.912174, 8.404654], [1.142024, 5.93413, 9.809308], [5.71012, 9.890217, 7.0], [3.426072, 9.890217, 8.404654], [4.568096, 7.912174, 9.809308], [2.284048, 3.956087, 7.0], [-0.0, 3.956087, 8.404654], [1.142024, 1.978043, 9.809308], [5.71012, 5.93413, 7.0], [3.426072, 5.93413, 8.404654], [4.568096, 3.956087, 9.809308], [-4.568097, 7.912174, 7.0], [6.852144, 7.912174, 8.404654], [7.994168, 5.93413, 9.809308], [2.284048, 0.0, 7.0], [0.0, 0.0, 8.404654], [-5.710121, 9.890217, 9.809308], [5.71012, 1.978043, 7.0], [3.426072, 1.978043, 8.404654], [4.568096, 0.0, 9.809308], [9.136193, 3.956087, 7.0], [6.852144, 3.956087, 8.404654], [7.994169, 1.978043, 9.809308], [9.136193, 0.0, 7.0], [6.852145, 0.0, 8.404654], [1.142024, 9.890217, 9.809308], [-1.142024, 1.978043, 7.0], [10.278217, 1.978043, 8.404654], [11.420241, 0.0, 9.809308], [7.689232, 6.256287, 16.370831], [8.21632, 8.386488, 14.804569], [6.107968, 7.777859, 13.238308], [8.743408, 2.604514, 16.370831], [9.270497, 4.734716, 14.804569], [7.162144, 4.126087, 13.238308], [2.94544, 10.821002, 16.370831], [10.324673, 1.082943, 14.804569], [8.216321, 0.474314, 13.238308], [3.999616, 7.16923, 16.370831], [4.526704, 9.299431, 14.804569], [2.418352, 8.690802, 13.238308], [5.053792, 3.517457, 16.370831], [5.58088, 5.647659, 14.804569], [3.472528, 5.03903, 13.238308], [-0.744177, 11.733946, 16.370831], [6.635056, 1.995886, 14.804569], [4.526704, 1.387257, 13.238308], [0.309999, 8.082173, 16.370831], [0.837088, 10.212374, 14.804569], [-1.271265, 9.603745, 13.238308], [1.364176, 4.430401, 16.370831], [1.891264, 6.560602, 14.804569], [-0.217088, 5.951973, 13.238308], [2.418352, 0.778628, 16.370831], [2.94544, 2.908829, 14.804569], [0.837088, 2.3002, 13.238308], [-3.379617, 8.995116, 16.370831], [-2.852529, 11.125317, 14.804569], [-4.960881, 10.516688, 13.238308], [-2.325441, 5.343344, 16.370831], [-1.798353, 7.473545, 14.804569], [9.797584, 6.864916, 13.238308], [12.433025, 1.691571, 16.370831], [-0.744176, 3.821772, 14.804569], [10.851761, 3.213143, 13.238308], [6.635056, 9.908059, 16.370831], [0.31, 0.17, 14.804569], [5.053792, 11.429631, 13.238308]]}, "relaxed": {"symbols": ["Te", "Pt", "Te", "Te", "Pt", "Te", "Te", "Pt", "Te", "Te", "Pt", "Te", "Te", "Pt", "Te", "Te", "Pt", "Te", "Te", "Pt", "Te", "Te", "Pt", "Te", "Te", "Pt", "Te", "Te", "Pt", "Te", "Te", "Pt", "Te", "Te", "Pt", "Te", "Se", "Zr", "Se", "Se", "Zr", "Se", "Se", "Zr", "Se", "Se", "Zr", "Se", "Se", "Zr", "Se", "Se", "Zr", "Se", "Se", "Zr", "Se", "Se", "Zr", "Se", "Se", "Zr", "Se", "Se", "Zr", "Se", "Se", "Zr", "Se", "Se", "Zr", "Se", "Se", "Zr", "Se"], "cell": [[13.704289, 0.0, 0.0], [-6.852145, 11.868261, 0.0], [0.0, 0.0, 23.457754]], "positions": [[-1.142156, 9.890371, 7.006008], [-3.425705, 9.889185, 8.413132], [-2.284726, 7.910875, 9.824396], [-1.142482, 5.934509, 7.004593], [10.276722, 5.937093, 8.412467], [-2.281643, 3.962648, 9.81307], [2.284679, 7.910812, 7.004476], [-0.000345, 7.912588, 8.414965], [1.149047, 5.933561, 9.819935], [5.708959, 9.88826, 7.002652], [3.423578, 9.888161, 8.412734], [4.565288, 7.909692, 9.822531], [2.286291, 3.955568, 7.002587], [0.001253, 3.957866, 8.411009], [1.146263, 1.974913, 9.805321], [5.710291, 5.933053, 7.0], [3.427003, 5.932642, 8.41224], [4.573576, 3.953651, 9.823], [9.134136, 7.911506, 7.002618], [6.849822, 7.909801, 8.411553], [7.99154, 5.934646, 9.825761], [2.284353, -0.000617, 7.00367], [-0.000909, -0.001757, 8.409912], [7.987635, 9.883828, 9.813832], [5.711738, 1.979173, 7.002197], [3.430211, 1.976967, 8.411229], [4.568648, -0.004108, 9.820333], [9.135046, 3.958134, 7.001216], [6.852859, 3.95703, 8.411905], [7.993318, 1.984811, 9.822208], [9.135965, 0.001205, 7.0042], [6.853343, 3.6e-05, 8.413901], [1.140284, 9.892379, 9.8242], [12.561941, 1.978778, 7.003092], [10.276659, 1.980998, 8.410832], [11.41519, 0.003886, 9.808187], [7.68991, 6.255542, 16.455089], [8.214011, 8.387687, 14.890602], [6.113245, 7.776728, 13.316664], [8.741277, 2.605081, 16.456633], [9.270148, 4.733505, 14.890013], [7.159085, 4.124951, 13.311724], [2.94416, 10.819808, 16.45452], [10.326003, 1.082018, 14.891198], [8.216476, 0.470551, 13.318594], [4.000589, 7.169363, 16.45496], [4.52823, 9.298072, 14.890887], [2.420357, 8.688668, 13.316495], [5.05442, 3.518546, 16.455772], [5.581212, 5.647804, 14.889564], [3.470811, 5.043392, 13.317575], [-0.744481, 11.733481, 16.453999], [6.636938, 1.996617, 14.890356], [4.526597, 1.393321, 13.320996], [0.309571, 8.082972, 16.455054], [0.837835, 10.211825, 14.893106], [-1.270857, 9.60519, 13.314267], [1.364623, 4.433727, 16.456673], [1.891106, 6.559399, 14.891254], [-0.220768, 5.951305, 13.320846], [2.419694, 0.779228, 16.457283], [2.945759, 2.909544, 14.890363], [0.834728, 2.304158, 13.339193], [-3.378491, 8.994239, 16.4551], [-2.853454, 11.126567, 14.89203], [-4.955064, 10.521645, 13.328034], [-2.326326, 5.344131, 16.455418], [-1.798797, 7.474637, 14.891752], [-3.907018, 6.863556, 13.316075], [12.431475, 1.691813, 16.457322], [-0.746133, 3.821274, 14.891399], [10.846405, 3.207844, 13.329629], [6.637572, 9.905319, 16.457754], [0.309207, 0.170669, 14.889829], [5.058031, 11.424523, 13.335086]]}}, "notes_on_the_results": {"warnings": ["Whatever its alignment is said to be, the junction has next to no gap, by HSE06's or r²SCAN's edges or at the k-points of the strained stack. Electrons can then cross between the sheets, which the stack's coarse k-mesh counts badly, so the dipole, the barriers and the type of alignment are unreliable."]}, "run_times": ["r²SCAN+rVV10 relaxation of a free sheet in VASP, on 8×8 k-points, 2 runs (3 atoms): 242 to 303 s each on 16 vCPUs (AMD EPYC, Intel Xeon).", "r²SCAN and HSE06 bands of a free sheet in VASP, on 12×12 k-points, 2 runs (3 atoms): 158 to 206 s each on 16 vCPUs (AMD EPYC, Intel Xeon).", "r²SCAN bands of a free sheet with spin–orbit coupling in VASP, on 24×24 k-points, 2 runs (3 atoms): 163 to 168 s each on 16 vCPUs (AMD EPYC, Intel Xeon).", "r²SCAN+rVV10 search for the stack's spacing in VASP, on 2×2 k-points (75 atoms): 2,412 s on 60 vCPUs (Intel Xeon).", "r²SCAN+rVV10 relaxation of the stack in VASP, on 2×2 k-points (75 atoms): 1,581 s on 60 vCPUs (Intel Xeon).", "r²SCAN+rVV10 energy and dipole of the stack in VASP, on 2×2 k-points (75 atoms): 603 s on 60 vCPUs (Intel Xeon).", "r²SCAN+rVV10 energy and dipole of the stack's lower sheet in VASP, on 2×2 k-points (36 atoms): 759 s on 60 vCPUs (Intel Xeon).", "r²SCAN+rVV10 energy and dipole of the stack's upper sheet in VASP, on 2×2 k-points (39 atoms): 520 s on 60 vCPUs (Intel Xeon)."]}